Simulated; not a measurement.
{"formula": "VGaAl2", "space_group": "I4/mmm", "property": "relaxed structure and formation energy", "method": {"name": "r²SCAN", "program": "dft", "known_error": "On alloys and other crystals with few anions or none in our tests, it missed measured formation enthalpies by 0.05 eV per atom and volumes by 1.5% on average. Its competing phases and elements may have used one too. Put on one zero, their energies agreed within 0.13 meV per atom in nine of ten, but about one magnetic run in fifty ended in another state."}, "notes": ["A learned potential took the relaxation's first steps, and DFT finished it. No distortion of lower symmetry was looked for, except any that an order of spins or orbitals brings, so the crystal may be unstable against one.", "The hull is built from a list of measured and predicted phases of these elements, in the same method. Most of those were relaxed by a learned potential and then loosely by DFT, which in a few left the potential's cell as it was.", "In our tests the cohesive energies of 22 transition metals missed by 0.4 eV per atom on average, and a compound carries its elements' errors in proportion.", "The states at the Fermi level are averaged over about 0.1 eV.", "The formation energy is relative to bcc V, α-Ga and fcc Al."], "values": {"formation_energy_eV_per_atom": -0.311, "energy_above_hull_meV_per_atom": 2, "cohesive_energy_eV_per_atom": 3.98, "band_gap_eV": 0.0, "states_at_fermi_level_per_eV_per_atom": 0.13, "unenhanced_sommerfeld_coefficient_mJ_per_K2_per_mol_of_atoms": 0.31, "density_g_per_cm3": 5.03, "volume_Å3_per_atom": 14.41, "magnetic_order": "none", "dimensions_of_bonding": 3, "is_polar": false, "nearest_neighbours_Å": {"Al–Al": 2.63, "V–Ga": 2.63}, "neighbours": {"V": "4 Ga at 2.63 Å and 8 Al at 2.79 Å [cuboctahedron]", "Ga": "4 V at 2.63 Å and 8 Al at 2.79 Å [cuboctahedron]", "Al": "4 Al at 2.63 Å, 4 V at 2.79 Å and 4 Ga at 2.79 Å [cuboctahedron]"}, "shortest_distances_of_other_pairs_Å": {"V–V": 3.73, "Ga–Ga": 3.73}, "lowest_mixture_of_other_formulas": [{"formula": "VAl3", "space_group": "I4/mmm", "share_of_atoms": 0.667, "formation_energy_eV_per_atom": -0.336, "structure_is_from": "the Materials Project"}, {"formula": "V2Ga5", "space_group": "P4/mbm", "share_of_atoms": 0.292, "formation_energy_eV_per_atom": -0.305, "structure_is_from": "the Materials Project"}, {"formula": "Ga", "share_of_atoms": 0.042}], "energy_above_that_mixture_meV_per_atom": 2}, "structure": {"cell": {"a": 3.726, "c": 8.302}, "sites": [["V", "2a", 0, 0, 0], ["Ga", "2b", 0, 0, 0.5], ["Al", "4d", 0, 0.5, 0.25]], "relaxed_in": "r²SCAN", "before_relaxation": {"source": "a calculated one from the Alexandria database", "space_group": "I4/mmm", "cell": {"a": 3.752, "c": 8.383}, "sites": [["V", "2a", 0, 0, 0], ["Ga", "2b", 0, 0, 0.5], ["Al", "4d", 0, 0.5, 0.25]]}}, "notes_on_the_results": {"notes": ["Another structure of this formula, one from Alexandria in space group I-4m2, lies 8 meV per atom above the crystal.", "The relaxed crystal is itself among the listed phases, one from our own calculations.", "No lower state came from starting with parallel or opposed spins.", "It has no gap, as the valence and conduction bands overlap, by at least 0.41 eV."]}, "run_times": {"relaxation_and_ground_state": ["The learned potential PET-OMat, first guess at the structure, which DFT may not use (4 atoms): 11 s on 4 vCPUs (Intel Xeon).", "r²SCAN single point, 8 runs: from 5 s (4 atoms, 600 k-points, light settings) to 17 s (8 atoms, 300 k-points, spin-polarised, light settings) on 4 vCPUs (AMD EPYC), summing to 74 s.", "r²SCAN relaxation (4 atoms, 600 k-points, 5 steps): 13 s on 4 vCPUs (AMD EPYC).", "r²SCAN relaxation (4 atoms, 3,888 k-points, 4 steps): 7 s on 16 vCPUs (AMD EPYC).", "r²SCAN single point with band energies, 3 runs (4 atoms, 864 k-points): from 6 s (bands at 17 k-points) to 11 s (bands at 336 k-points) on 4 vCPUs (AMD EPYC), summing to 23 s.", "r²SCAN single point with band energies (4 atoms, 864 k-points, bands at 1,222 k-points): 6 s on 16 vCPUs (AMD EPYC).", "Together these used 12 vCPU-minutes."]}}